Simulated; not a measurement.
{"material": "amorphous SiO₂/largely crystalline HfO₂ with an oxide layer of 50% Ga and 50% Zr", "family": "dipole layers between amorphous silica and largely crystalline hafnia", "design": {"dopant": "Zr", "codopant": "Ga", "share": 50}, "added_cations_1e14_per_cm2": {"Ga": 3.63, "Zr": 3.63}, "method": "Learned potentials made this structure. NEP89 quenched the two films, and PET-MAD relaxed them, and then, with every mass set to 25 u, melted the middle of the stack at 5000 K, held it at 3200 K for 4.5 ps, cooled it to 1400 K in 9 ps and then to 100 K, and relaxed it. r²SCAN at 500 eV (PAW, Γ point, dipole correction) then relaxed it for up to 12 steps, towards 0.12 eV/Å. Atoms tagged 0 stayed where the potentials put them, and those tagged 2 moved as one body. The undoped stacks' and crystalline oxides' values were calculated beforehand in the DFT code, with the same PAW files. A threshold shift is the vacuum step of a blank, which is the same stack with a layer of HfO₂, less this stack's.", "check_against_measurements": "This method missed its check: for six elements, differences between mean shifts were 0.32 V off, where 0.25 was allowed and predicting no change gives 0.44. That supports a large change's direction, and not its size. The other quantities are unchecked. No measured shift was compared for Ga. No measured shift was compared for Zr.", "limits": "There is no silicon channel, gate metal or fixed charge, and the layer was put at the interface by hand. The potentials have no explicit long-range electrostatics. PET-MAD's energies favour large dipoles more than r²SCAN's do, so it probably exaggerates differences between layers. The slab's free faces can set its gap. The melt's height is fixed by an assumed volume for each oxide, which the added thickness mostly repeats.", "note": "This is one small glass. Its step scatters from glass to glass by 0.6 to 1.2 V, depending on the layer, so only the mean of many is a prediction. A state's shares are as the DFT code divides it among the atoms, and another division would give other shares.", "zero_of_the_shifts": "The blank only adds HfO₂ to HfO₂, which should shift nothing, yet its vacuum step lies 0.26 ± 0.05 V from that of the stack with no layer, for an unknown cause. So the zero of these shifts is unsure by about that much, and those from the blank were mostly more negative than the measured ones.", "threshold_shift_of_all_cells_V": {"mean": 0.006, "standard_error": 0.062, "cells": 125, "mean_from_the_stack_with_no_layer": 0.278}, "r2SCAN": {"vacuum_step_hafnia_less_silica_eV": -2.231, "slab_gap_eV": 3.941, "highest_filled_state_shares": {"O": 0.95, "Si": 0.04, "Hf": 0.0, "Ga": 0.01, "Zr": 0.0}, "lowest_empty_state_shares": {"O": 0.4, "Si": 0.0, "Hf": 0.57, "Ga": 0.0, "Zr": 0.02}, "threshold_shift_V": 0.813, "largest_force_left_eV_per_angstrom": 0.111, "dopants": {"Ga": {"effective_coordination_number": 3.95, "oxygen_bond_angstrom": 1.864, "share_of_its_oxygens_on_Si": 0.79, "share_of_its_oxygens_on_Hf": 0.14}, "Zr": {"effective_coordination_number": 5.26, "oxygen_bond_angstrom": 2.089, "share_of_its_oxygens_on_Si": 0.45, "share_of_its_oxygens_on_Hf": 0.5}}, "Si_O_Si_bridges": 37, "oxygens_on_one_Si": 22, "O_O_bonds": 0}, "structure_from_the_learned_potentials": {"cell_angstrom": [10.5, 10.5, 29.0], "elements": "O O O O O O Si O O O O O Si Si O O Si O O Si O O Si Si O O O Si O Si Si O O O O O Si O O O Si O O Si Si Si O Si Si Si Si Si O O Si Si O O O O O Si O O Si O O O O O O O Hf O Hf Hf O Hf Hf Hf O Hf O O O O O O O Hf Hf O Hf Hf O O O O Hf O O O Hf O O O O Hf O O O O O Hf O O O Hf Hf Hf O Hf O O O Hf Hf O O O O O O O O O O Hf Hf O O O Hf O O O O Ga O Zr Ga Ga O O Zr O O Ga O Zr O O Zr O O O", "tags": "1101110100001111010000111111010101100110101000101111100111111001100000012111212122221221212121112122112121121112211121111222212211221222212111221111111111111111111111", "positions_angstrom": [[8.431, 1.045, 11.664], [8.742, 2.789, 14.077], [5.738, 10.232, 6.39], [3.354, 9.943, 17.918], [0.81, 6.701, 13.867], [4.127, 0.467, 10.877], [6.43, 6.566, 7.618], [0.559, 9.196, 11.638], [1.25, 0.537, 7.503], [0.655, 1.933, 5.383], [3.642, 8.702, 6.828], [6.142, 5.999, 9.14], [8.166, 4.062, 13.181], [4.959, 6.57, 10.192], [10.077, 1.178, 9.098], [10.389, 6.814, 18.139], [0.728, 7.141, 8.019], [2.179, 1.738, 9.651], [9.621, 7.134, 5.472], [8.644, 1.46, 8.357], [10.139, 5.967, 7.776], [3.02, 0.403, 5.71], [3.606, 6.034, 15.408], [7.246, 0.5, 12.608], [1.421, 10.216, 16.225], [7.829, 3.595, 11.688], [6.887, 9.51, 12.123], [0.375, 5.231, 13.465], [0.461, 9.756, 5.277], [5.766, 8.507, 12.738], [0.999, 1.764, 8.54], [4.229, 5.268, 10.791], [2.16, 6.698, 7.367], [0.877, 7.377, 9.616], [10.275, 2.861, 11.055], [4.944, 6.432, 6.904], [1.363, 0.512, 5.886], [8.003, 2.466, 9.441], [5.96, 1.507, 12.611], [7.773, 0.113, 8.131], [3.185, 0.358, 9.618], [8.379, 9.39, 5.961], [9.335, 5.17, 13.05], [7.14, 9.61, 7.018], [4.124, 10.233, 6.767], [3.674, 7.267, 7.539], [3.753, 1.162, 15.001], [10.28, 2.947, 6.367], [1.597, 8.39, 10.652], [8.076, 1.684, 15.089], [0.88, 10.127, 12.931], [8.707, 2.476, 10.927], [2.578, 7.543, 11.626], [0.056, 8.493, 7.424], [9.87, 8.713, 5.971], [3.665, 2.433, 16.046], [2.045, 9.346, 13.808], [3.188, 7.626, 15.285], [6.941, 1.615, 18.235], [1.408, 4.596, 12.332], [1.685, 0.991, 12.513], [9.252, 5.818, 6.42], [8.962, 2.128, 6.905], [5.424, 7.511, 11.469], [1.228, 4.104, 16.127], [9.746, 4.379, 5.776], [3.961, 7.389, 9.134], [6.796, 8.162, 7.681], [7.65, 5.815, 6.826], [4.055, 0.388, 8.261], [0.745, 3.134, 7.683], [2.276, 9.542, 9.724], [5.188, 6.727, 22.193], [6.68, 4.474, 17.919], [5.377, 0.242, 18.008], [8.546, 5.846, 18.06], [5.188, 2.843, 23.666], [6.987, 8.422, 19.638], [3.438, 4.139, 23.296], [1.463, 0.299, 18.225], [1.688, 2.844, 23.668], [6.939, 9.39, 23.293], [10.438, 0.36, 21.908], [6.938, 2.889, 21.711], [3.479, 4.529, 18.231], [5.191, 8.095, 23.664], [5.188, 0.035, 23.718], [5.219, 9.533, 19.632], [3.436, 2.888, 21.711], [6.391, 4.426, 15.73], [3.438, 9.39, 23.293], [8.599, 6.978, 19.964], [6.936, 4.139, 23.296], [10.473, 3.122, 19.574], [5.19, 7.047, 20.089], [10.257, 9.651, 18.02], [3.438, 0.361, 21.904], [6.831, 7.1, 18.074], [8.686, 6.725, 22.194], [10.442, 8.14, 21.707], [8.685, 9.561, 19.958], [8.696, 1.814, 20.087], [10.438, 9.387, 23.295], [5.244, 4.294, 19.967], [3.439, 5.612, 21.907], [7.562, 0.426, 14.209], [5.13, 1.739, 20.014], [1.688, 6.725, 22.192], [0.48, 4.192, 14.741], [1.913, 1.712, 19.848], [1.607, 4.289, 19.858], [8.689, 8.094, 23.665], [8.688, 0.036, 23.723], [6.898, 3.099, 19.574], [5.286, 9.54, 16.291], [3.41, 7.089, 18.198], [10.439, 2.887, 21.714], [8.687, 0.519, 18.424], [10.337, 8.298, 19.592], [3.552, 3.03, 19.602], [7.185, 9.632, 17.918], [5.189, 1.476, 22.193], [3.439, 8.139, 21.709], [1.688, 5.285, 23.719], [5.188, 5.285, 23.72], [5.097, 5.756, 18.511], [1.688, 1.475, 22.195], [8.69, 2.845, 23.668], [3.26, 2.919, 12.257], [0.37, 4.331, 17.493], [8.684, 5.285, 23.722], [6.937, 5.611, 21.906], [10.442, 1.69, 18.219], [6.942, 8.14, 21.708], [1.688, 8.094, 23.663], [6.941, 0.363, 21.906], [1.689, 0.035, 23.721], [3.416, 8.491, 19.61], [10.437, 4.139, 23.298], [1.658, 7.029, 20.082], [8.995, 0.948, 16.247], [8.784, 4.241, 19.309], [8.69, 1.477, 22.197], [10.436, 5.612, 21.908], [6.842, 4.652, 13.858], [1.6, 9.478, 19.745], [8.803, 8.632, 15.831], [3.354, 4.762, 12.241], [6.338, 7.782, 14.091], [7.014, 8.041, 15.948], [10.073, 9.953, 15.655], [1.396, 2.685, 11.81], [2.063, 2.729, 16.252], [4.423, 3.719, 15.476], [1.763, 5.766, 18.47], [3.575, 5.789, 13.781], [4.546, 9.484, 13.337], [2.353, 7.531, 13.425], [2.264, 5.422, 16.189], [3.347, 9.636, 15.548], [6.91, 2.518, 15.823], [4.127, 1.958, 17.561], [4.092, 1.041, 12.741], [7.884, 5.938, 16.143], [5.017, 6.034, 16.253], [10.152, 10.376, 13.89]]}, "structure_after_r2SCAN": {"cell_angstrom": [10.5, 10.5, 29.0], "elements": "O O O O O O Si O O O O O Si Si O O Si O O Si O O Si Si O O O Si O Si Si O O O O O Si O O O Si O O Si Si Si O Si Si Si Si Si O O Si Si O O O O O Si O O Si O O O O O O O Hf O Hf Hf O Hf Hf Hf O Hf O O O O O O O Hf Hf O Hf Hf O O O O Hf O O O Hf O O O O Hf O O O O O Hf O O O Hf Hf Hf O Hf O O O Hf Hf O O O O O O O O O O Hf Hf O O O Hf O O O O Ga O Zr Ga Ga O O Zr O O Ga O Zr O O Zr O O O", "tags": "1101110100001111010000111111010101100110101000101111100111111001100000012111212122221221212121112122112121121112211121111222212211221222212111221111111111111111111111", "positions_angstrom": [[8.417, 1.129, 11.623], [8.746, 2.886, 13.997], [5.738, 10.232, 6.39], [3.369, 10.051, 17.807], [0.802, 6.783, 13.812], [4.123, 0.462, 10.859], [6.43, 6.566, 7.618], [0.546, 9.237, 11.59], [1.25, 0.537, 7.503], [0.655, 1.933, 5.383], [3.642, 8.702, 6.828], [6.142, 5.999, 9.14], [8.167, 4.16, 13.099], [4.972, 6.589, 10.177], [10.077, 1.181, 9.106], [10.401, 6.936, 18.045], [0.728, 7.141, 8.019], [2.182, 1.744, 9.643], [9.621, 7.134, 5.472], [8.644, 1.46, 8.357], [10.139, 5.967, 7.776], [3.02, 0.403, 5.71], [3.607, 6.125, 15.334], [7.217, 0.589, 12.546], [1.432, 10.331, 16.128], [7.824, 3.686, 11.614], [6.844, 9.608, 12.05], [0.379, 5.32, 13.375], [0.461, 9.756, 5.277], [5.749, 8.586, 12.679], [0.999, 1.764, 8.54], [4.263, 5.285, 10.781], [2.16, 6.698, 7.367], [0.863, 7.378, 9.614], [10.269, 2.939, 11.008], [4.944, 6.432, 6.904], [1.363, 0.512, 5.886], [8.001, 2.503, 9.398], [5.942, 1.608, 12.557], [7.773, 0.113, 8.131], [3.176, 0.361, 9.6], [8.379, 9.39, 5.961], [9.336, 5.265, 12.978], [7.14, 9.61, 7.018], [4.124, 10.233, 6.767], [3.674, 7.267, 7.539], [3.752, 1.246, 14.93], [10.28, 2.947, 6.367], [1.583, 8.415, 10.616], [8.077, 1.781, 15.004], [0.87, 10.202, 12.852], [8.702, 2.55, 10.876], [2.582, 7.599, 11.592], [0.056, 8.493, 7.424], [9.87, 8.713, 5.971], [3.666, 2.528, 15.955], [2.03, 9.435, 13.745], [3.177, 7.71, 15.22], [6.95, 1.721, 18.153], [1.405, 4.693, 12.236], [1.673, 1.057, 12.428], [9.252, 5.818, 6.42], [8.962, 2.128, 6.905], [5.425, 7.565, 11.433], [1.231, 4.2, 16.035], [9.746, 4.379, 5.776], [3.961, 7.389, 9.134], [6.796, 8.162, 7.681], [7.65, 5.815, 6.826], [4.055, 0.388, 8.261], [0.745, 3.134, 7.683], [2.262, 9.551, 9.677], [5.198, 6.876, 22.085], [6.687, 4.578, 17.829], [5.397, 0.345, 17.884], [8.566, 5.959, 17.96], [5.198, 2.992, 23.558], [7.0, 8.548, 19.527], [3.448, 4.288, 23.188], [1.479, 0.427, 18.115], [1.698, 2.993, 23.561], [6.949, 9.54, 23.186], [10.448, 0.51, 21.8], [6.948, 3.039, 21.604], [3.489, 4.653, 18.148], [5.2, 8.245, 23.556], [5.198, 0.185, 23.61], [5.236, 9.666, 19.515], [3.446, 3.038, 21.604], [6.397, 4.518, 15.648], [3.448, 9.539, 23.186], [8.605, 7.109, 19.86], [6.946, 4.289, 23.188], [10.483, 3.248, 19.462], [5.197, 7.187, 19.984], [10.277, 9.772, 17.921], [3.448, 0.511, 21.796], [6.838, 7.215, 17.97], [8.696, 6.875, 22.086], [10.452, 8.289, 21.6], [8.697, 9.692, 19.859], [8.71, 1.95, 19.982], [10.448, 9.536, 23.187], [5.258, 4.429, 19.877], [3.449, 5.761, 21.799], [7.538, 0.517, 14.148], [5.143, 1.881, 19.924], [1.698, 6.875, 22.084], [0.511, 4.258, 14.633], [1.916, 1.856, 19.748], [1.596, 4.437, 19.764], [8.698, 8.244, 23.557], [8.698, 0.186, 23.615], [6.911, 3.222, 19.465], [5.299, 9.618, 16.2], [3.416, 7.209, 18.095], [10.449, 3.036, 21.606], [8.701, 0.638, 18.324], [10.359, 8.427, 19.482], [3.569, 3.157, 19.501], [7.208, 9.744, 17.804], [5.199, 1.626, 22.086], [3.449, 8.288, 21.602], [1.698, 5.434, 23.611], [5.198, 5.435, 23.613], [5.107, 5.878, 18.418], [1.698, 1.625, 22.088], [8.699, 2.994, 23.561], [3.242, 2.988, 12.238], [0.367, 4.437, 17.396], [8.694, 5.434, 23.614], [6.947, 5.761, 21.798], [10.454, 1.808, 18.122], [6.952, 8.289, 21.601], [1.698, 8.243, 23.555], [6.95, 0.513, 21.798], [1.699, 0.184, 23.614], [3.427, 8.621, 19.492], [10.447, 4.289, 23.19], [1.672, 7.169, 19.974], [9.012, 1.053, 16.152], [8.794, 4.37, 19.218], [8.7, 1.626, 22.089], [10.446, 5.761, 21.8], [6.843, 4.747, 13.783], [1.614, 9.618, 19.642], [8.833, 8.735, 15.746], [3.34, 4.828, 12.202], [6.352, 7.87, 14.021], [7.042, 8.152, 15.86], [10.096, 10.058, 15.556], [1.389, 2.753, 11.746], [2.069, 2.826, 16.182], [4.429, 3.807, 15.382], [1.767, 5.886, 18.367], [3.572, 5.869, 13.721], [4.535, 9.556, 13.307], [2.341, 7.616, 13.379], [2.27, 5.508, 16.109], [3.357, 9.718, 15.454], [6.918, 2.614, 15.75], [4.135, 2.066, 17.47], [4.08, 1.124, 12.678], [7.893, 6.024, 16.057], [5.015, 6.119, 16.173], [10.139, 10.486, 13.8]]}, "run_times": ["melt and quench of 2 cells with the learned potential PET-MAD, 64 runs (166 atoms): 2,154 to 4,766 s each on 4 vCPUs (AMD EPYC, Intel Xeon).", "r²SCAN relaxation, 128 runs (166 atoms): 99 to 749 s each on 16 vCPUs (AMD EPYC, Intel Xeon).", "HSE06 single point, 4 runs (166 atoms): 464 to 892 s each on 16 vCPUs (AMD EPYC, Intel Xeon)."]}